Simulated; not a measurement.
{"formula": "K4PbU3O12", "space_group": "Im-3m", "property": "refractive index and optical absorption", "method": {"name": "r²SCAN by independent particles, moved to HSE06's gap, without excitons, local fields, phonons or spin–orbit coupling", "program": "dft", "known_error": "In our tests on 54 crystals with direct gaps over 1.2 eV, it missed the refractive index measured below the gap by 3% on average, while Abbe numbers were about a quarter too high, and absorption near the edge was often only half the measured."}, "notes": ["The onsets share the error of HSE06's gap. In our three tests on gaps that end in an empty f level, HSE06 without spin–orbit coupling lay 0 to 1.1 eV above the measured optical gap.", "The remaining notes are on the crystal's structure and ground state.", "Where empty 5f levels set the gap, that in r²SCAN can be far narrower than a hybrid functional's, and we haven't tested it against measurement.", "With spin–orbit coupling a gap in r²SCAN is usually too narrow, so it needn't be nearer the real one than the gap without."], "caution": "Some of these results are doubtful; see the notes after them.", "values": {"refractive_index_at_long_wavelengths": 2.04, "electronic_permittivity": 4.16, "refractive_index_at_589_nm": 2.11, "abbe_number": 21, "onset_of_direct_absorption_at_1_per_μm_eV": 4.15, "onset_above_band_gap_eV": 0.82, "onset_of_direct_absorption_at_10_per_μm_eV": 4.22, "direct_absorption_at_589_nm_per_μm": 0, "efficiency_of_an_ideal_solar_cell_0.5_μm_thick_by_direct_absorption_percent": 0.0}, "structure": {"cell": {"a": 8.721}, "sites": [["K", "8c", 0.25, 0.25, 0.25], ["Pb", "2a", 0, 0, 0], ["U", "6b", 0, 0.5, 0.5], ["O", "12d", 0.25, 0, 0.5], ["O", "12e", 0.279, 0, 0]], "relaxed_in": "r²SCAN", "starting_structure": "a calculated one from the Alexandria database"}, "ground_state": {"method": "r²SCAN", "program": "dft", "energy_above_hull_meV_per_atom": 3, "magnetic_order": "none"}, "notes_on_the_results": {"notes": ["Every transition is moved up by 1.57 eV, which makes the least direct gap 3.40 eV, as in HSE06. The band gap in HSE06 is 3.33 eV, and without phonons nothing is absorbed between the two. The calculated cell is nearly 4 copies of a smaller one, whose bands it folds together, so the least direct gap here may be an indirect gap of that smaller cell.", "The transition across r²SCAN's least direct gap, at P in this cell's folded zone, is forbidden or nearly so: its Kane energy 2|p|²/m is under 0.01 eV. The first transition at that point whose mean Kane energy is 1 eV or more lies 1.75 eV higher.", "Direct absorption that is under 1 per μm, but can still matter in a thick piece, begins at the least direct gap of 3.40 eV.", "Up to 10 eV, the mean ε₂, smoothed by 0.1 eV, has 6 peaks, of which the lowest in energy and the most prominent are 3.6 at 4.6 eV, 5.1 at 5.7 eV, 4.9 at 6.5 eV and 5.2 at 8.2 eV.", "With an empty 5f shell, the real absorption can begin far under HSE06's gap. UO₃'s begins about 1 eV under it (Wei et al., Chem. Sci. 16, 6744, 2025), and uranyl salts absorb from 2.5 eV (Skrodzki et al., Sci. Rep. 8, 11629, 2018), though our HSE06 gives UO₂F₂ a gap of 5.0 eV. If p, d or f levels of Pb and uranium form a band edge, spin–orbit coupling mixes them, which can brighten a weak or forbidden transition, though not one that parity forbids. r²SCAN misplaces the f levels of uranium, so the transitions from or to them are unreliable.", "Spin–orbit coupling, which is left out, narrows the band gap by 0.41 eV, and may move the onsets by as much. A solar cell's efficiency could be far from this one."]}, "run_times": {"this_property": ["HSE06 single point with band energies (20 atoms, 3×3×3 k-mesh, bands at 3 k-points): 71 s on 16 vCPUs (Intel Xeon).", "r²SCAN single point with independent-particle optics (20 atoms, 4×4×4 k-mesh, 186 bands, k·p interpolation between the k-points): 83 s on 4 vCPUs (Intel Xeon).", "r²SCAN single point with independent-particle optics (20 atoms, 4×4×4 k-mesh, 1 k-point for the optics, 67 empty bands): 27 s on 4 vCPUs (Intel Xeon).", "Together these used 26 vCPU-minutes."]}}